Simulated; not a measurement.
{"formula": "Pu2BrCl3", "space_group": "C2/m", "property": "magnetic ground state among collinear orders", "method": {"name": "r²SCAN+U (U = 1 eV on Pu)", "program": "dft", "known_error": "Our tests don't give its error for the magnetic order of a compound of Np or Pu, and it can choose the wrong order, or give one to a crystal that really has none."}, "notes": ["The moments are spins alone, and a site's is that within a sphere whose radius is about 0.4 of its atom's shortest bond.", "A label such as Pu1 counts that element's sites, in the structure's order.", "The values with spin–orbit coupling rest on a further run, with no atom moved and the spins started along c. All the others leave it out. A small change in an actinide's spin doesn't show that the coupling matters little.", "In our tests, r²SCAN+U put plutonium's dihalides, Pu₂Cl₅ and Pu₂Br₅ 40 to 110 meV per atom below mixtures of the metal and the trihalide. That is doubtful, since a study of the phase diagram of Pu and PuCl₃ found no lower chloride (Los Alamos report LADC-5728).", "The moments on plutonium are the spins alone, without the orbital moment, which opposes the spin and is usually as large or larger. The real moments on plutonium, and their order, may be quite different, or they may vanish. With five 5f electrons plutonium's real moment is about 1 μB at most, and with six it is zero, so a larger spin here doesn't mean a larger real moment.", "The ground state's two gaps alone don't show whether spin–orbit coupling has inverted the bands.", "With spin–orbit coupling a gap in r²SCAN+U is usually too narrow, unless the bands are inverted, so it needn't be nearer the real one than the gap without."], "caution": "Some of these results are doubtful; see the notes after them.", "structure": {"cell": {"a": 17.267, "b": 4.466, "c": 12.234, "beta": 120.56}, "sites": [["Pu", "4i", 0.1216, 0, 0.4335], ["Pu", "4i", 0.3659, 0, 0.14], ["Br", "4i", 0.0858, 0, 0.6663], ["Cl", "4i", 0.1726, 0, 0.0283], ["Cl", "4i", 0.277, 0, 0.4042], ["Cl", "4i", 0.4423, 0, 0.7468]], "relaxed_in": "r²SCAN+U (U = 1 eV on Pu)", "starting_structure": "a calculated one from the Alexandria database"}, "values": {"magnetic_order": "ferromagnetic", "kind_of_order_is_decided_in_this_method": true, "net_moment_μB_per_formula_unit": 12.0, "magnetisation_T": 0.69, "site_moments_μB": {"Pu1": 5.49, "Pu2": 5.49}, "with_spin_orbit": {"sizes_of_spin_moments_μB": {"Pu": 5.32}, "net_spin_moment_μB_per_formula_unit": 11.73}, "without_it_on_the_same_k_points": {"sizes_of_spin_moments_μB": {"Pu": 5.49}, "net_spin_moment_μB_per_formula_unit": 12.0}, "list_of_orders": [{"order": "parallel spins", "energy_meV_per_magnetic_atom": 0}, {"order": "spins opposed in none of the Pu2–Pu2 pairs at 4.34 Å, none of the Pu1–Pu1 pairs at 4.47 Å, none of the Pu1–Pu2 pairs at 4.61 Å and all of the Pu1–Pu1 pairs at 5.22 Å", "energy_meV_per_magnetic_atom": 3.7}, {"order": "spins opposed in none of the Pu2–Pu2 pairs at 4.34 Å, half of the Pu1–Pu1 pairs at 4.47 Å, none of the Pu1–Pu2 pairs at 4.61 Å and none of the Pu1–Pu1 pairs at 5.22 Å", "energy_meV_per_magnetic_atom": 3.9}, {"order": "spins opposed in all of the Pu2–Pu2 pairs at 4.34 Å, none of the Pu1–Pu1 pairs at 4.47 Å, none of the Pu1–Pu2 pairs at 4.61 Å and none of the Pu1–Pu1 pairs at 5.22 Å", "energy_meV_per_magnetic_atom": 6.5}]}, "ground_state": {"method": "r²SCAN+U", "program": "dft", "energy_above_hull_meV_per_atom": 39}, "notes_on_the_results": {"notes": ["By their coarse meshes of k-points, the list's energies can be several meV off.", "Started from a learned potential's guess instead, DFT relaxes the crystal into another form, with space group C2/m and 28.96 Å³ per atom, which is 53 meV per atom lower, and which the energy above the hull doesn't count. That form is ferromagnetic, with moments of up to 5.56 μB within atomic spheres.", "The lowest calculated mixture of competing phases rests on the fitted energy of Pu, with which that metal's compounds can be off by 1 eV for each of its atoms. Alloys and other metal-rich compounds of Pu are left out in r²SCAN+U, and one of them might lower the mixture.", "This is the lowest state found from 26 collinear starts. The list's distances and energies, per Pu, are from rougher runs with fewer k-points, on the structure relaxed from parallel spins. With the full k-points, and relaxed only where that promised a gain, the best other state lies 3.7 meV per Pu higher. The list leaves out further states, from +6.6 up.", "The electrons with a U may settle in several states, and this is the lowest that a search found in this cell."]}}